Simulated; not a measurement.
{"formula": "VO(PO4)", "space_group": "C2/m", "property": "electronic permittivity and Born charges", "method": {"name": "HSE06 perturbation theory, with the ions held, on the structure from r²SCAN+rVV10", "program": "dft", "known_error": "In our tests of HSE06 on 19 crystals without moments, the electronic permittivity was typically 2% from the measured one, and at worst 35% too low."}, "notes": ["The indices and the reflectance, at normal incidence, hold well below the gap and above the vibrations, and the polarisability is by Clausius and Mossotti's relation. A single permittivity is a mean over directions, and the single index and the reflectance follow from the mean electronic permittivity. The principal indices are listed lowest first, and the birefringence is their spread.", "Tensors have x along a and y in the plane of a and b, and a Born tensor is that of the atom at its site's listed position, with a row for each direction of the field. An element's sites are numbered in the structure's order.", "The structure's stability wasn't tested in HSE06.", "The remaining notes are on the crystal's structure and ground state.", "In our tests on thirteen oxides of pentavalent V, the gap in r²SCAN was from 13% narrower than the measured one to 30% wider, and more often wider."], "caution": "The crystal's structure or ground state is in some doubt; see the notes after the results.", "structure": {"cell": {"a": 8.678, "b": 6.184, "c": 6.199, "beta": 105.39}, "sites": [["V", "4i", 0.1841, 0, 0.2204], ["P", "4i", 0.2463, 0, 0.752], ["O", "4i", 0.1221, 0, 0.8909], ["O", "4i", 0.1525, 0, 0.5043], ["O", "4i", 0.3693, 0, 0.2746], ["O", "8j", 0.1457, 0.3004, 0.1953]], "relaxed_in": "r²SCAN+rVV10", "starting_structure": "a calculated one from the Materials Project"}, "values": {"electronic_permittivity": 3.61, "refractive_index": 1.9, "principal_refractive_indices": [1.681, 1.982, 2.02], "birefringence": 0.339, "reflectance_below_the_gap": 0.096, "electronic_polarisability_Å3_per_formula_unit": 8.91, "electronic_permittivity_tensor": [[2.91, 0, -0.29], [0, 4.08, 0], [-0.29, 0, 3.85]], "born_charges_e": [{"site": "V", "mean": 4.83, "tensor": [[3.11, 0, -0.61], [0, 5.96, 0], [-0.69, 0, 5.44]]}, {"site": "P", "mean": 4.65, "tensor": [[2.94, 0, -0.95], [0, 5.81, 0], [-0.85, 0, 5.2]]}, {"site": "O1", "mean": -2.16, "tensor": [[-1.9, 0, 0.72], [0, -1.27, 0], [1.01, 0, -3.31]]}, {"site": "O2", "mean": -2.2, "tensor": [[-0.89, 0, 0.82], [0, -1.24, 0], [0.5, 0, -4.47]]}, {"site": "O3", "mean": -0.73, "tensor": [[-1.34, 0, -0.23], [0, -0.45, 0], [-0.03, 0, -0.41]]}, {"site": "O4", "mean": -2.19, "tensor": [[-0.96, -0.26, 0.12], [-0.66, -4.41, -0.17], [0.03, -0.1, -1.22]]}]}, "ground_state": {"method": "r²SCAN+rVV10", "program": "dft", "energy_above_hull_meV_per_atom": 23, "magnetic_order": "none"}, "notes_on_the_results": {"notes": ["Light that passes straight through the layers has indices of 1.982 and 2.020, which differ by 0.037.", "The remaining notes are on the crystal's structure and ground state.", "The crystal lies 23 meV per atom above another structure of this formula, one from the Materials Project in space group P4/n."]}, "run_times": {"this_property": ["HSE06 single point (14 atoms, 32 k-points): 22 s on 16 vCPUs (Intel Xeon).", "HSE06 DFPT permittivity and Born charges with their ground state (14 atoms, 32 k-points, further k-points of its own for the field's response): 75 s on 16 vCPUs (Intel Xeon).", "Together these used 26 vCPU-minutes."]}}